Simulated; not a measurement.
{"formula": "K2SmP2S7", "space_group": "C2", "property": "lattice thermal conductivity", "of": {"temperature_K": 300}, "method": {"name": "the phonons' Boltzmann equation with three-phonon, four-phonon and isotope scattering, and wave-like tunnelling between branches, on forces from r²SCAN+rVV10", "program": "Our DFT code, phono3py 4.13 and FourPhonon 1.3, with our own scripts for the force constants", "known_error": "In our test of r²SCAN near 300 K on 7 crystals with such strongly damped phonons, it was typically a factor of 1.4 from the measured value, and mostly too low."}, "notes": ["The crystal is taken as perfectly ordered, and any mixing of its elements on one kind of site, as in a solid solution, would usually lower the conductivity, and greatly if their masses differ widely.", "The conductivity is a mean over directions, for the perfect lattice as it is at 0 K, whether or not that survives to this temperature.", "The force constants were fitted to the forces in 142 randomly displaced supercells, with Born charges found by perturbation theory in our DFT code with r²SCAN.", "The strongest bonds set the cubic forces' share, which says little of a loosely held atom.", "The carriers' medians are weighted by the heat that each mode carries, and that of the free path needn't be the product of the other two. These medians follow whichever modes still carry the heat, so more scattering can raise them.", "Branches are counted from the lowest at each wavevector.", "The phonons' mesh has 294 wavevectors, and a listed mode's share of the heat is that of all its equivalent wavevectors together. The modes nearest Γ also stand for the longer waves that the mesh misses, so their shares, and those of the lowest frequencies, depend on the mesh. The four-phonon rates are sampled at random, so the lifetime and share of a mode that is scattered mostly that way can be far off.", "Tunnelling between branches is in the conductivity, and is left out of the shares of the heat and of the medians.", "The 4f levels of Sm, which scatter phonons and hold heat in a real crystal, are left out.", "An element's sites are numbered in the order in which the structure lists them.", "Wavevectors q are in the reciprocal axes of the conventional cell.", "Our tests of these vibrations against measurement had no crystal with a partly filled 4f shell in the core.", "The remaining notes are on the crystal's structure and ground state.", "Sm is calculated as trivalent, with its 4f electrons held in the core, so their moment and levels are left out. Its PAW file is pslibrary's, regenerated with an added f projector that was set by agreement with VASP.", "Sm's empty 4f level may really lie below the conduction band, and narrow the gap.", "The gap in r²SCAN+rVV10 is usually too narrow, unless a real 4f level lies inside it."], "caution": "Some of these results are doubtful; see the notes after them.", "structure": {"cell": {"a": 22.51, "b": 6.695, "c": 8.484, "beta": 78.05}, "sites": [["K", "4c", 0.0263, 0, 0.2248], ["K", "4c", 0.1942, -0.0314, 0.637], ["Sm", "4c", 0.1558, 0.4847, 0.0482], ["P", "4c", 0.0304, 0.4971, 0.8796], ["P", "4c", 0.2004, 0.03, 0.226], ["S", "4c", 0.024, 0.4942, 0.279], ["S", "4c", 0.0819, 0.2483, 0.8832], ["S", "4c", 0.0821, 0.7446, 0.888], ["S", "4c", 0.2173, 0.4868, 0.7152], ["S", "4c", 0.1447, 0.7919, 0.2926], ["S", "4c", 0.1591, 0.276, 0.3401], ["S", "4c", 0.2166, 0.0917, 0.9824]], "relaxed_in": "r²SCAN+rVV10", "starting_structure": "a calculated one from the Materials Project"}, "values": {"conductivity_W_per_m_K": 0.58, "conductivity_by_axis_W_per_m_K": {"a": 0.72, "b": 0.64, "c": 0.41}, "principal_conductivities_W_per_m_K": [0.36, 0.64, 0.73], "isotopically_pure_conductivity_W_per_m_K": 0.58, "conductivity_in_100_nm_grains_W_per_m_K": 0.51, "conductivity_by_axis_within_one_100_nm_grain_W_per_m_K": {"a": 0.61, "b": 0.59, "c": 0.35}, "frequency_below_which_heat_is_carried_in_100_nm_grains_cm-1": {"50%": 26, "90%": 110}, "percent_of_heat_by_the_lowest_three_branches_in_100_nm_grains": 82, "lattice_thermal_diffusivity_mm2_per_s": 0.42, "isochoric_heat_capacity_MJ_per_m3_K": 1.39, "heat_carriers": {"median_free_path_nm": 16, "median_speed_km_per_s": 2.2, "median_lifetime_ps": 6.0, "percent_of_heat_capacity_that_carries_half_the_heat": 0.44}, "frequency_below_which_heat_is_carried_cm-1": {"50%": 24, "90%": 79}, "percent_of_heat_by_frequency_cm-1": {"0 to 25": 50, "25 to 50": 36, "50 to 75": 4, "75 to 100": 2, "100 to 125": 1, "125 to 150": 1, "150 to 175": 1, "175 to 200": 0, "200 to 225": 0, "over 225": 5}, "percent_of_heat_by_branch": {"1": 30, "2": 31, "3": 24, "4": 1, "5": 1, "6": 1, "7 to 72": 12}, "modes_that_carry_the_most_heat": [{"branch": 3, "at": "q = (1/3, 0, 0)", "equivalent_wavevectors": 2, "frequency_cm-1": 23, "speed_km_per_s": 4.4, "lifetime_ps": 12, "percent_of_heat": 3.8}, {"branch": 3, "at": "q = (1/3, 0, −1/7)", "equivalent_wavevectors": 2, "frequency_cm-1": 22, "speed_km_per_s": 4.1, "lifetime_ps": 12, "percent_of_heat": 3.1}, {"branch": 3, "at": "q = (0, 0, 1/7)", "equivalent_wavevectors": 2, "frequency_cm-1": 18, "speed_km_per_s": 3.0, "lifetime_ps": 16, "percent_of_heat": 2.9}, {"branch": 3, "at": "q = (0, 1/7, 1/7)", "equivalent_wavevectors": 4, "frequency_cm-1": 30, "speed_km_per_s": 3.6, "lifetime_ps": 5.2, "percent_of_heat": 2.6}, {"branch": 3, "at": "q = (1/3, 0, 1/7)", "equivalent_wavevectors": 2, "frequency_cm-1": 26, "speed_km_per_s": 4.1, "lifetime_ps": 7.9, "percent_of_heat": 2.5}, {"branch": 2, "at": "q = (1/3, 0, 0)", "equivalent_wavevectors": 2, "frequency_cm-1": 11, "speed_km_per_s": 2.2, "lifetime_ps": 29, "percent_of_heat": 2.3}, {"branch": 3, "at": "q = (0, 1/7, 0)", "equivalent_wavevectors": 2, "frequency_cm-1": 30, "speed_km_per_s": 3.7, "lifetime_ps": 6.0, "percent_of_heat": 2.2}, {"branch": 2, "at": "q = (1/3, 0, 1/7)", "equivalent_wavevectors": 2, "frequency_cm-1": 16, "speed_km_per_s": 2.4, "lifetime_ps": 19, "percent_of_heat": 2.1}], "heat_capacity_weighted_anharmonic_linewidth_percent_of_frequency": 5.5, "cubic_forces_at_classical_thermal_displacements_percent_of_harmonic": 18, "four_phonon_percent_of_heat_carrying_phonons_scattering": 15, "tunnelling_percent_of_conductivity": 30}, "ground_state": {"method": "r²SCAN+rVV10", "program": "our DFT code", "energy_above_hull_meV_per_atom": 0, "magnetic_order_without_4f_moments": "none"}, "notes_on_the_results": {"notes": ["The direction of the lowest principal value lies 8° from the normal to a and b.", "The conductivity would be 15% higher without four-phonon scattering, and 2% lower in the relaxation-time approximation.", "Our own correction for the longest sound waves, which phono3py's mesh samples poorly, gives 11% of the conductivity.", "The grains' walls are taken to scatter every phonon. The conductivity in grains includes 0.18 W/(m K) of tunnelling, which was calculated again with the walls' scattering added to the modes' widths. The values by axis within one grain include tunnelling.", "Tunnelling isn't calculated again for the mean values without four-phonon scattering and with one isotope of each element, but is held at 0.18 W/(m K).", "By the fitted force constants, the lowest optical mode at Γ is 45 cm⁻¹, with 41% of its kinetic energy on S (12% on S1 and 12% on S2), 32% on K (25% on K1), 14% on Sm and 13% on P; and the lowest mode of the waves that double the cell, at q = (0, 0, 1/2), is 7 cm⁻¹, moving the atoms mostly along b, with 45% of its kinetic energy on S, 28% on Sm, 14% on K (11% on K1) and 13% on P. Under 40 cm⁻¹ the fit can be off by tens of cm⁻¹, and can hide a weak instability. A mode can be low because its atoms are heavy, so these shares needn't show which atom is held most loosely.", "At 300 K its phonons are strongly damped. Heat then also shifts their frequencies, which is left out, and can change the value by a third or more.", "In its harmonic spectrum, by frozen waves, a mode at Γ or on the zone's boundary is too soft, beside the calculation's noise, to be sure of its frequency or that it's real.", "The remaining notes are on the crystal's structure and ground state.", "The crystal's relaxation moved far from the starting structure."]}, "run_times": {"this_property": ["Drawing of randomly displaced supercells: 3 s on 4 vCPUs (Intel Xeon).", "Our DFT code, r²SCAN+rVV10 single point, 146 runs: from 8 s (72 atoms, 4 k-points) to 1.8 min (120 atoms, 6 k-points) on 16 vCPUs, summing to 63 min.", "Our DFT code, r²SCAN DFPT permittivity and Born charges with their ground state (24 atoms, 36 k-points, 240-point k-mesh for the field's response in a reduced basis): 17 min on 16 vCPUs (Intel Xeon).", "phono3py and FourPhonon, phonon Boltzmann transport with three-phonon scattering and randomly sampled four-phonon processes, after a fit of force constants to given forces (24 atoms, 294 three-phonon q-points): 18 min on 16 vCPUs (Intel Xeon).", "Together these used 26 vCPU-hours."]}}